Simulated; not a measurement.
{"formula": "K2Pd3S4", "space_group": "Fddd", "property": "electronic permittivity and Born charges", "method": {"name": "HSE06 perturbation theory, with the ions held, on the structure from r²SCAN", "program": "dft", "known_error": "In our tests of HSE06 on 19 crystals without moments, the electronic permittivity was typically 2% from the measured one, and at worst 35% too low."}, "notes": ["The indices and the reflectance, at normal incidence, hold well below the gap and above the vibrations, and the polarisability is by Clausius and Mossotti's relation. A single permittivity is a mean over directions, and the single index and the reflectance follow from the mean electronic permittivity. The principal indices are listed lowest first, and the birefringence is their spread.", "Tensors have x along a and y in the plane of a and b, and a Born tensor is that of the atom at its site's listed position, with a row for each direction of the field. An element's sites are numbered in the structure's order.", "The structure's stability wasn't tested in HSE06.", "The remaining notes are on the crystal's structure and ground state.", "The gap in r²SCAN is typically 20 to 30% too narrow, by our tests."], "caution": "Some of these results are doubtful; see the notes after them.", "structure": {"origin_choice": 2, "cell": {"a": 6.12, "b": 10.704, "c": 25.839}, "sites": [["K", "16g", 0.125, 0.125, 0.5467], ["Pd", "8a", 0.125, 0.125, 0.125], ["Pd", "16g", 0.125, 0.125, 0.3742], ["S", "32h", 0.1192, 0.2912, 0.0651]], "relaxed_in": "r²SCAN", "starting_structure": "a calculated one from the Materials Project"}, "values": {"electronic_permittivity": 5.73, "refractive_index": 2.39, "principal_refractive_indices": [2.099, 2.525, 2.529], "birefringence": 0.431, "reflectance_below_the_gap": 0.169, "electronic_polarisability_Å3_per_formula_unit": 30.9, "electronic_permittivity_tensor": [[6.4, 0, 0], [0, 6.38, 0], [0, 0, 4.4]], "born_charges_e": [{"site": "K", "mean": 1.42, "tensor": [[1.49, -0.07, 0], [-0.08, 1.4, 0], [0, 0, 1.36]]}, {"site": "Pd1", "mean": 0.58, "tensor": [[-0.42, 0, 0], [0, 1.6, 0], [0, 0, 0.57]]}, {"site": "Pd2", "mean": 0.58, "tensor": [[1.1, -0.82, 0], [-0.82, 0.12, 0], [0, 0, 0.53]]}, {"site": "S", "mean": -1.15, "tensor": [[-1.19, 0.02, -0.11], [0.02, -1.16, 0.08], [-0.15, 0.03, -1.08]]}]}, "ground_state": {"method": "r²SCAN", "program": "dft", "energy_above_hull_meV_per_atom": 0, "magnetic_order": "none"}, "notes_on_the_results": {"notes": ["Those differ slightly, which adds to the error of any difference between the runs, and can by itself fail a check.", "The field's k-mesh was a little too coarse. So HSE06's response is corrected by two thirds of the change that r²SCAN shows from that mesh to a converged one, since HSE06's electronic permittivity changed by about that share in our tests. Uncorrected, the mean electronic permittivity is 5.65.", "Where the gap without exact exchange is narrow or closed, as it is here, HSE06's electronic permittivity can be far off."]}, "run_times": {"this_property": ["HSE06 single point (18 atoms, 20 k-points): 25 s on 16 vCPUs (AMD EPYC).", "HSE06 DFPT permittivity and Born charges with their ground state (18 atoms, 20 k-points): 19 min on 32 vCPUs (Intel Xeon).", "r²SCAN DFPT permittivity and Born charges with their ground state (18 atoms, 20 k-points): 92 s on 16 vCPUs (AMD EPYC).", "r²SCAN DFPT permittivity and Born charges with their ground state (18 atoms, 75 k-points, further k-points of its own for the field's response): 30 s on 16 vCPUs (AMD EPYC).", "Together these used 11 vCPU-hours."]}}